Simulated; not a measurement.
{"formula": "Pd3AuBi", "space_group": "P2_1/m", "property": "relaxed structure and formation energy", "method": {"name": "r²SCAN", "program": "dft", "known_error": "On compounds other than oxides and halides in our tests, it missed measured formation enthalpies by 0.06 eV per atom and volumes by 1.6% on average. Its competing phases and elements may have used any of our builds. Put on one zero, their energies agreed within 0.13 meV per atom in nine of ten, but about one magnetic run in fifty ended in another state."}, "notes": ["A learned potential took the relaxation's first steps, and DFT finished it. No distortion of lower symmetry was looked for, except any that an order of spins or orbitals brings, so the crystal may be unstable against one.", "The values with spin–orbit coupling rest on a further run, with no atom moved. All the others leave it out. In our tests on four compounds of Pb, formation energies lay 0.12 eV per atom below measured enthalpies on average without the coupling, and 0.03 below with it.", "The hull is built from a list of measured and predicted phases of these elements, in the same method. Most of those were relaxed by a learned potential and then loosely by DFT, which in a few left the potential's cell as it was.", "In our tests the cohesive energies of 22 transition metals missed by 0.4 eV per atom on average, and a compound carries its elements' errors in proportion.", "Without spin–orbit coupling, which lowers free atoms of Tl, Pb, Bi and Po, the cohesive energy is too high.", "The states at the Fermi level are averaged over about 0.1 eV.", "A label such as Pd1 counts that element's sites, in the structure's order.", "The formation energy is relative to fcc Pd (ferromagnetic in r²SCAN, unlike the real metal; the moments lower that metal by about 10 meV per Pd atom), fcc Au and rhombohedral Bi."], "values": {"formation_energy_eV_per_atom": -0.189, "energy_above_hull_meV_per_atom": 23, "cohesive_energy_eV_per_atom": 3.79, "band_gap_eV": 0.0, "states_at_fermi_level_per_eV_per_atom": 0.43, "unenhanced_sommerfeld_coefficient_mJ_per_K2_per_mol_of_atoms": 1.01, "density_g_per_cm3": 13.84, "volume_Å3_per_atom": 17.41, "magnetic_order": "none", "formation_energy_with_spin_orbit_eV_per_atom": -0.142, "band_gap_with_spin_orbit_eV": 0.0, "states_at_fermi_level_with_spin_orbit_per_eV_per_atom": 0.44, "dimensions_of_bonding": 3, "is_polar": false, "nearest_neighbours_Å": {"Pd–Au": 2.79, "Pd–Bi": 2.86}, "neighbours": {"Pd1": "4 Au (2 at 2.86, 1 at 2.90 and 1 at 2.96 Å), 5 Pd at 2.87 to 3.01 Å and 3 Bi (2 at 2.89 and 1 at 2.94 Å) [anticuboctahedron]", "Pd2": "3 Au (1 at 2.79 and 2 at 2.91 Å), 6 Pd at 2.87 to 3.01 Å and 3 Bi (1 at 2.88 and 2 at 2.92 Å) [anticuboctahedron]", "Pd3": "4 Bi (1 at 2.86, 2 at 2.87 and 1 at 3.00 Å), 7 Pd at 2.87 to 3.00 Å and 1 Au at 2.94 Å [anticuboctahedron]", "Au": "8 Pd at 2.79 to 2.96 Å, 2 Au at 2.83 Å and 2 Bi at 2.99 and 3.05 Å [anticuboctahedron]", "Bi": "10 Pd at 2.86 to 3.00 Å and 2 Au at 2.99 and 3.05 Å [anticuboctahedron]"}, "lowest_mixture_of_other_formulas": [{"formula": "Pd5Bi2", "space_group": "C2/m", "share_of_atoms": 0.65, "formation_energy_eV_per_atom": -0.256, "structure_is_from": "the Materials Project"}, {"formula": "Pd3Au8", "space_group": "C2/m", "share_of_atoms": 0.236, "formation_energy_eV_per_atom": -0.099, "structure_is_from": "Alexandria"}, {"formula": "Pd5Au2Bi", "space_group": "I4/mmm", "share_of_atoms": 0.114, "formation_energy_eV_per_atom": -0.19, "structure_is_from": "Alexandria"}], "energy_above_that_mixture_meV_per_atom": 23}, "structure": {"cell": {"a": 5.166, "b": 4.661, "c": 7.63, "beta": 108.67}, "sites": [["Pd", "2e", 0.038, 0.25, 0.3971], ["Pd", "2e", 0.4302, 0.25, 0.2024], ["Pd", "2e", 0.8366, 0.25, 0.9954], ["Au", "2e", 0.6357, 0.25, 0.5881], ["Bi", "2e", 0.2313, 0.25, 0.804]], "relaxed_in": "r²SCAN", "before_relaxation": {"source": "a calculated one from the Alexandria database", "space_group": "P-1", "cell": {"a": 4.812, "b": 5.327, "c": 7.527, "alpha": 71.77, "beta": 79.16, "gamma": 84.67}, "sites": [["Pd", "2i", 0.2382, 0.0491, 0.1366], ["Pd", "2i", 0.2389, 0.4492, 0.3339], ["Pd", "2i", 0.2452, 0.8555, 0.5401], ["Au", "2i", 0.2608, 0.6382, 0.9373], ["Bi", "2i", 0.27, 0.2396, 0.7229]]}}, "notes_on_the_results": {"notes": ["The crystal's relaxation began in space group P-1 with 10 atoms in the primitive cell, and ended within 0.03 Å of the higher symmetry of space group P2_1/m.", "No other structure of this formula was found to lie lower.", "No lower state came from starting with parallel spins."]}, "run_times": {"relaxation_and_ground_state": ["The learned potential PET-MAD, first guess at the structure, which DFT may not use (10 atoms): 14 s on 4 vCPUs (Intel Xeon).", "r²SCAN single point, 5 runs (10 atoms): from 11 s (210 k-points, light settings) to 33 s (72 k-points, spin-polarised) on 4 vCPUs, summing to 1.8 min.", "r²SCAN relaxation (10 atoms, 270 k-points, 9 steps): 53 s on 16 vCPUs (AMD EPYC).", "r²SCAN relaxation (10 atoms, 224 k-points, 6 steps): 4 s on one H100 GPU.", "r²SCAN single point with band energies (10 atoms, 280 k-points, bands at 378 k-points): 12 s on 16 vCPUs (AMD EPYC).", "r²SCAN single point with density of states (10 atoms, 96 k-points, 768-point k-mesh for the density of states): 16 s on 4 vCPUs (Intel Xeon 6975P-C).", "r²SCAN+SOC single point with density of states (10 atoms, 96 k-points, 768-point k-mesh for the density of states): 32 s on 16 vCPUs (AMD EPYC).", "Together these used 35 vCPU-minutes and 4 s of an H100."]}}